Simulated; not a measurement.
{"formula": "Ca3Ce2UAs6", "space_group": "C2/m", "property": "Bader charges", "method": {"name": "r²SCAN+rVV10, with Bader's analysis of the density", "program": "our DFT code", "known_error": "In our tests on over 100 crystals, our DFT code's and VASP's mean charges of an element differed by 0.01 e in the median, and by about 0.3 e at most, in perchlorates, where our DFT code's match a calculation with all the electrons."}, "notes": ["A Bader charge is not an oxidation state: in a salt it's usually smaller, and in an alloy it also counts how the atoms share the space.", "Our own script averages the atoms' charges, and gives any maximum of the density on a bond between two like atoms of a non-metal or metalloid to those atoms.", "Electrons between the atoms, as in an electride, count as an atom's unless the density has a maximum there.", "The values leave out spin–orbit coupling.", "The remaining notes are on the crystal's structure and ground state.", "r²SCAN leaves the 4f electron of trivalent Ce at the Fermi level, which can make an insulator a metal. A partly filled 4f shell has several states in r²SCAN, and a calculation can end in one that is up to 0.1 eV per atom above the lowest.", "A partly filled 5f shell has several states in r²SCAN, and a calculation can end in one that is up to 0.1 eV per atom above the lowest, with another gap and another ranking of the magnetic orders. In our tests, r²SCAN's volumes for metals with moments on uranium ran from 4% too small to 7% too large.", "r²SCAN+rVV10 can give a metal moments that are too large, or that the real one lacks, and can choose the wrong order."], "caution": "The crystal's structure or ground state is in some doubt; see the notes after the results.", "values": {"mean_charges_e": {"Ca": 1.44, "Ce": 1.67, "U": 1.77, "As": -1.57}, "mean_basin_volumes_Å3": {"Ca": 14.4, "Ce": 20.8, "U": 21.1, "As": 34.8}}, "structure": {"cell": {"a": 7.315, "b": 12.668, "c": 7.219, "beta": 109.76}, "sites": [["Ca", "2a", 0, 0, 0], ["Ca", "4g", 0, 0.3311, 0], ["Ce", "4h", 0, 0.1664, 0.5], ["U", "2d", 0, 0.5, 0.5], ["As", "4i", 0.257, 0, 0.7333], ["As", "8j", 0.2392, 0.3391, 0.7351]], "relaxed_in": "r²SCAN+rVV10", "starting_structure": "a calculated one from the Alexandria database"}, "ground_state": {"method": "r²SCAN+rVV10", "program": "our DFT code", "energy_above_hull_meV_per_atom": 3, "magnetic_order": "antiferromagnetic"}, "notes_on_the_results": {"notes": ["The remaining notes are on the crystal's structure and ground state.", "The ground state's moments on uranium are the spins alone, without the orbital moments that spin–orbit coupling brings. The real moments on uranium, and their order, may be quite different, and in many such metals they vanish.", "The ground state's Fermi level lies less than 0.1 eV above a gap of about 0.5 eV, with 2 electrons between them for every 24 atoms, and less than 0.1 eV below a gap of about 0.3 eV, with 2 holes between them for every 24 atoms. DFT can miss strong correlation in the 5f bands of uranium, so the real states at the Fermi level may be quite different."]}, "run_times": {"this_property": ["Our DFT code, r²SCAN+rVV10 single point with Bader charges (24 atoms, 144 k-points, spin-polarised): 6.5 min on 16 vCPUs (Intel Xeon)."]}}